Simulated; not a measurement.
{"formula": "KTl3(SeO3)2", "space_group": "P-3m1", "property": "band gap", "method": {"name": "HSE06, without phonons or spin–orbit coupling, but for the values that name the coupling", "program": "dft", "known_error": "In our tests on 56 compounds of Tl, Pb or Bi, HSE06 without spin–orbit coupling missed the measured gap by 0.5 eV on average, and was usually too wide."}, "notes": ["HSE06's band edges were sought on its k-mesh, at points where the ground state's bands lie at or near their edges, and where its own levels pointed to a narrower gap. So a place that symmetry doesn't fix is usually taken from those bands, and is only rough.", "The change that spin–orbit coupling makes to the gap is from HSE06 made self-consistent with it.", "In our tests on 16 gaps under 4 eV, HSE06 with the coupling was 0.2 eV narrower than measured on average, and it can be 1 eV narrower in an ionic crystal.", "Coordinates of k are in the reciprocal axes of the conventional cell."], "values": {"band_gap_eV": 4.26, "gap_type": "indirect", "valence_top_at": "near k = (0.14, 0.14, 0)", "conduction_bottom_at": "L", "least_direct_gap_eV": 4.4, "least_direct_gap_at": "L", "band_gap_with_spin_orbit_eV": 4.04, "least_direct_gap_with_spin_orbit_eV": 4.18}, "structure": {"cell": {"a": 6.235, "c": 7.21}, "sites": [["K", "1a", 0, 0, 0], ["Tl", "1b", 0, 0, 0.5], ["Tl", "2d", "1/3", "2/3", 0.1437], ["Se", "2d", "1/3", "2/3", 0.676], ["O", "6i", 0.1922, 0.8078, 0.7794]], "relaxed_in": "r²SCAN", "starting_structure": "a calculated one from the Open Quantum Materials Database"}, "ground_state": {"method": "r²SCAN", "program": "dft", "energy_above_hull_meV_per_atom": 16, "band_gap_eV": 3.63, "band_gap_with_spin_orbit_eV": 3.39, "magnetic_order": "none"}, "run_times": {"this_property": ["HSE06 single point with band energies, 2 runs (12 atoms, 18 k-points, bands at 3 k-points): 15 to 23 s each on 16 vCPUs (Intel Xeon).", "HSE06+SOC single point with band energies (12 atoms, 18 k-points, bands at 3 k-points): 1.7 min on 16 vCPUs (Intel Xeon).", "Together these used 38 vCPU-minutes."]}}